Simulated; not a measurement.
{"subject": "A step of wet etching: the Si–N bond of Si(NH₂)₂(OH)–NHSiH₃, attacked in water by H₃PO₄, with 1 further water molecule", "context": "The cluster is a free molecule that stands for one site of silicon nitride, with no lattice to hold it. The etchant is met in hot phosphoric acid. Clusters and etchants are crossed systematically, so this needn't be a workable etch, and one step's rate isn't a film's etch rate.", "cluster_smiles": "N[Si:1](N)(O)[NH:2][SiH3]", "etchant_smiles": "[OH:3]P(O)(O)=O", "numbered_atoms": "1 is the centre, 2 leaves it, and 3 or an atom like it attacks. Protons on N, O, S and halogens are free to move, so the names are of the starting forms.", "total_charge": 0, "method": {"search": "A learned potential (OrbMol-v2), with a correction for the solvent that we fitted to DFT, searched at random for the complexes, intermediates and saddles, with protons passing directly or by way of the other molecules. It kept only paths on which the named etchant breaks the named bond, though a water may bind the centre too, and which leave the cluster's other bonds whole. So an attack by another of the molecules, on another bond or on a capping group may be faster. Most of that search ran on a quicker network that we taught to copy the potential, which then refined the lowest. All structures are closed shells, so no path by way of radicals, or of the solid's own electrons and holes, was searched.", "structures_and_vibrations": "B3LYP-D4 in PySCF, in a C-PCM continuum of water with SMD's radii (but at least 2 Å for metals), then converged the lowest candidates, followed each saddle downhill to both its ends by relaxations in short steps, and gave the vibrations, by differences of its forces. Its basis is def2-SVP on H to F, and def2-TZVP on heavier atoms without the main groups' f functions, with diffuse functions on N, chalcogens and halogens. Every structure, vibration and energy here is from DFT or beyond. ", "energies": "Final energies are single points by PySCF, in the def2-TZVPD basis with density fitting, in SMD's continuum of water at 25 °C, with SMD18's radii for Br and I and at least 2 Å for each metal. Elements past Kr have def2's scalar-relativistic core potentials, and there is no other relativity, no spin–orbit coupling and no counterpoise correction. The second continuum is C-PCM, with 1.2 times the van der Waals radii (1.32 Å for H, and at least 2.4 Å for metals) and no surface tensions. The values in a vacuum are on the same structures. There most ions with two or more negative charges don't bind their last electrons, which only the basis holds in. CCSD(T) is a composite estimate of its basis limit in a vacuum, with ωB97M-V's solvation energy added: Hartree–Fock in quadruple zeta, MP2's correlation extrapolated from triple and quadruple zeta (both by PySCF), and Psi4's DLPNO-CCSD(T) less its local MP2 in triple zeta, with its normal cut-offs, but for a tight one on pairs and looser ones on triples. The bases are jun-cc-pV(n+d)Z for H, B to F and Al to Cl, cc-pwCVnZ for the d block, and aug-cc-pwCVnZ less its highest diffuse shell for the heavier p block, with core potentials from Cu on. The d block's outer cores and the heavier p block's d shells are correlated, and other cores are frozen. On 14 small reactions of ours, the local approximation was 0.014 eV (0.6% of their mean size) from canonical CCSD(T) on average, and at most 0.04 eV (3%), and bound every complex a little too weakly.", "charges_and_bond_orders": "Charges, Wiberg's bond orders (both in intrinsic atomic orbitals) and frontier levels are ωB97M-V's in SMD. Atoms are numbered by their lines in that point's own structure, and angles are in degrees.", "free_energies": "A free energy adds to each method's energy the zero-point and thermal terms of a rigid rotor and harmonic oscillator, with Grimme's free-rotor entropy for soft modes, at 1 mol/L. Each state is the lowest arrangement that was found for it, with no symmetry number or entropy of conformers, so values are for one bond. Changes of conformer and of hydrogen bonds, the moves of protons away from an intermediate's centre or within the reactants' and products' complexes, and a metal's uptake of water are all taken to be fast.", "barriers_and_rates": "The barrier is the largest rise in free energy along the path, from the separate reactants, their complex, or any intermediate that is reached before that rise's top. B3LYP-D4, with estimated thermal terms, judges which minima off the path are so reached. But where such a minimum seemed deep enough to raise the barrier, and its way in lay within about 30 kJ/mol of that top, ωB97M-V at 25 °C settles it for all methods. Every method's barrier is along the path that is lowest by ωB97M-V, which needn't be its own lowest. Rates are Eyring's, with no tunnelling or recrossing. The continuum is that of pure water at 25 °C at every temperature, which is a rough stand-in for a hot or concentrated bath, and its own entropy is counted in the energy. Bringing molecules together costs a gas's entropy here, so a barrier from the separate reactants probably grows too fast with temperature, by roughly 15 kJ/mol in 100 K, and these rates give no reliable activation energy."}, "known_errors": "These calculations missed their check against measurements, in every method. On 31 measured rates of molecules in water, ωB97M-V's barriers are 13 kJ/mol (17%) off on average, which is over a hundredfold in rate. It orders 49 of 53 clearly different pairs of molecules' rates rightly, but its differences are about as far off as the measured ones are large. Against 19 etch rates of Si, Ge and their compounds, each taken as one site's barrier, it's 27 kJ/mol (30%) off, and orders only 16 of 21 clear pairs rightly, so it doesn't predict selectivities. Its 22 activation energies are 30 kJ/mol (51%) too low on average. No molecule tested an oxidation, fluoride's attack on Si, or any bond of Si or Ge but Si–O, and nothing tested HfO₂, ZrO₂, a low-k film or any III–V compound but AlN. For Si–N bonds, ωB97M-V's barriers are 38 kJ/mol (40%) too low on average against six etch rates of silicon nitride, and they wrongly make it faster than silica in dilute HF. In our own tests, three new searches in place of the one, with an earlier and less thorough way of following them up, moved 102 barriers by 4 kJ/mol (6%) on average, 13 of them by over 10, and by at most 26. Converging and vibrating the structures again in a triple-zeta basis on every atom moved 21 smaller cases' barriers by 1.2 kJ/mol (1.4%) on average, and by at most 4. The forces leave out the grid's response. Adding it, on a finer grid, moved 34 structures' free energies by 0.3 kJ/mol on average (0.4% of a typical barrier), and by at most 3.", "separate_reactants": {"about": "The zero of every level is the cluster alone at 1 mol/L, and the etchant together with its waters at 1 mol/L, each in the continuum.", "cluster": {"centre": "Si2", "centre's_charge": 1.8, "centre's_neighbours": [{"atoms": "Si2–N5", "group": "NH(Si), which leaves", "length_ang": 1.723, "bond_order": 0.75, "charge": -1.21, "hydrogen_bonds_accepted": 0}, {"atoms": "Si2–N1", "group": "NH₂", "length_ang": 1.705, "bond_order": 0.84, "charge": -1.05, "hydrogen_bonds_accepted": 0, "angle_from_the_leaving_atom": 107}, {"atoms": "Si2–N3", "group": "NH₂", "length_ang": 1.713, "bond_order": 0.81, "charge": -1.06, "hydrogen_bonds_accepted": 0, "angle_from_the_leaving_atom": 121}, {"atoms": "Si2–O4", "group": "OH", "length_ang": 1.667, "bond_order": 0.7, "charge": -0.92, "hydrogen_bonds_accepted": 0, "angle_from_the_leaving_atom": 100}], "highest_filled_eV": -9.376, "lowest_empty_eV": 0.776}, "etchant_with_its_waters": {"molecules": "H₃PO₄ + H₂O", "highest_filled_eV": -11.222}}, "mechanism": "associative: the centre takes a new group, and the bond breaks afterwards", "lowest_path_found": [{"point": "the reactants' complex", "molecules": "Si₂H₁₀N₃O⁺ + H₂PO₄⁻ + H₂O", "free_energy_at_25_C_kJ_per_mol": {"ωB97M-V": -20.0, "PBE0-D3(BJ)": -34.7, "r²SCAN-D4": -33.1, "LC-ωPBE-D3(BJ)": -26.4, "ωB97M-V in C-PCM": -15.5}, "energy_without_thermal_terms_by_ωB97M-V_kJ_per_mol": -86.2, "centre": "Si2", "centre's_charge": 1.84, "centre's_neighbours": [{"atoms": "Si2–N5", "group": "NH(Si), which leaves", "length_ang": 1.697, "bond_order": 0.82, "charge": -1.2, "hydrogen_bonds_accepted": 0}, {"atoms": "Si2–N1", "group": "NH₃", "length_ang": 1.836, "bond_order": 0.55, "charge": -0.81, "hydrogen_bonds_accepted": 0, "angle_from_the_leaving_atom": 109}, {"atoms": "Si2–N3", "group": "NH₂", "length_ang": 1.713, "bond_order": 0.81, "charge": -1.02, "hydrogen_bonds_accepted": 1, "angle_from_the_leaving_atom": 116}, {"atoms": "Si2–O4", "group": "OH", "length_ang": 1.611, "bond_order": 0.84, "charge": -0.93, "hydrogen_bonds_accepted": 0, "angle_from_the_leaving_atom": 109}], "imaginary_modes_counted_as_real_per_cm": ["9i"]}, {"point": "saddle 1", "what": "Between the two ends of its descents, Si2–O10 forms and H17 moves from O11 to N1.", "unstable_mode_per_cm": "24i", "that_mode_mostly_changes": ["Si2–O10"], "free_energy_at_25_C_kJ_per_mol": {"ωB97M-V": 4.6, "PBE0-D3(BJ)": -3.0, "r²SCAN-D4": -4.8, "LC-ωPBE-D3(BJ)": -0.6, "ωB97M-V in C-PCM": 16.4}, "energy_without_thermal_terms_by_ωB97M-V_kJ_per_mol": -68.6, "centre": "Si2", "centre's_charge": 1.84, "centre's_neighbours": [{"atoms": "Si2–N5", "group": "NH(Si), which leaves", "length_ang": 1.691, "bond_order": 0.84, "charge": -1.19, "hydrogen_bonds_accepted": 0}, {"atoms": "Si2–N1", "group": "NH₂", "length_ang": 1.71, "bond_order": 0.8, "charge": -1.02, "hydrogen_bonds_accepted": 1, "angle_from_the_leaving_atom": 111}, {"atoms": "Si2–N3", "group": "NH₃", "length_ang": 1.864, "bond_order": 0.52, "charge": -0.78, "hydrogen_bonds_accepted": 0, "angle_from_the_leaving_atom": 102}, {"atoms": "Si2–O4", "group": "OH", "length_ang": 1.608, "bond_order": 0.84, "charge": -0.93, "hydrogen_bonds_accepted": 0, "angle_from_the_leaving_atom": 122}, {"atoms": "Si2–O10", "group": "O(P)", "length_ang": 3.262, "bond_order": 0, "charge": -1.1, "hydrogen_bonds_accepted": 0, "angle_from_the_leaving_atom": 73}]}, {"point": "intermediate 1", "what": "an adduct", "molecules": "Si₂H₁₂PN₃O₅ + H₂O", "free_energy_at_25_C_kJ_per_mol": {"ωB97M-V": -64.0, "PBE0-D3(BJ)": -70.2, "r²SCAN-D4": -72.4, "LC-ωPBE-D3(BJ)": -72.9, "ωB97M-V in C-PCM": -44.3}, "energy_without_thermal_terms_by_ωB97M-V_kJ_per_mol": -151.7, "centre": "Si2", "centre's_charge": 1.8, "centre's_neighbours": [{"atoms": "Si2–N5", "group": "NH(Si), which leaves", "length_ang": 1.715, "bond_order": 0.81, "charge": -1.18, "hydrogen_bonds_accepted": 0}, {"atoms": "Si2–N1", "group": "NH₃", "length_ang": 1.959, "bond_order": 0.46, "charge": -0.77, "hydrogen_bonds_accepted": 0, "angle_from_the_leaving_atom": 94}, {"atoms": "Si2–N3", "group": "NH₃", "length_ang": 1.955, "bond_order": 0.45, "charge": -0.76, "hydrogen_bonds_accepted": 0, "angle_from_the_leaving_atom": 92}, {"atoms": "Si2–O4", "group": "OH", "length_ang": 1.674, "bond_order": 0.7, "charge": -0.88, "hydrogen_bonds_accepted": 1, "angle_from_the_leaving_atom": 123}, {"atoms": "Si2–O7", "group": "O(P)", "length_ang": 1.672, "bond_order": 0.65, "charge": -1.0, "hydrogen_bonds_accepted": 0, "angle_from_the_leaving_atom": 119}]}, {"point": "saddle 2", "what": "Between the two ends of its descents, H16 moves from N3 to O12 and H26 moves from O12 to O9.", "unstable_mode_per_cm": "564i", "that_mode_mostly_changes": ["O9–H26", "O12–H26", "N3–H16"], "free_energy_at_25_C_kJ_per_mol": {"ωB97M-V": -28.0, "PBE0-D3(BJ)": -41.0, "r²SCAN-D4": -46.5, "LC-ωPBE-D3(BJ)": -39.1, "ωB97M-V in C-PCM": -17.5}, "energy_without_thermal_terms_by_ωB97M-V_kJ_per_mol": -102.4, "centre": "Si2", "centre's_charge": 1.77, "centre's_neighbours": [{"atoms": "Si2–N5", "group": "NH(Si), which leaves", "length_ang": 1.724, "bond_order": 0.78, "charge": -1.18, "hydrogen_bonds_accepted": 0}, {"atoms": "Si2–N1", "group": "NH₃", "length_ang": 1.997, "bond_order": 0.42, "charge": -0.77, "hydrogen_bonds_accepted": 0, "angle_from_the_leaving_atom": 91}, {"atoms": "Si2–N3", "group": "NH₂", "length_ang": 1.779, "bond_order": 0.67, "charge": -0.96, "hydrogen_bonds_accepted": 1, "angle_from_the_leaving_atom": 122}, {"atoms": "Si2–O4", "group": "OH", "length_ang": 1.669, "bond_order": 0.73, "charge": -0.92, "hydrogen_bonds_accepted": 0, "angle_from_the_leaving_atom": 123}, {"atoms": "Si2–O7", "group": "O(P)", "length_ang": 1.794, "bond_order": 0.5, "charge": -0.98, "hydrogen_bonds_accepted": 0, "angle_from_the_leaving_atom": 90}], "other_changing_bonds": [{"atoms": "N3–H16", "length_ang": 1.492, "bond_order": 0.27}, {"atoms": "O9–H26", "length_ang": 1.286, "bond_order": 0.35}, {"atoms": "O12–H16", "length_ang": 1.088, "bond_order": 0.57}, {"atoms": "O12–H26", "length_ang": 1.14, "bond_order": 0.49}]}, {"point": "intermediate 2", "what": "an adduct", "molecules": "Si₂H₁₂PN₃O₅ + H₂O", "free_energy_at_25_C_kJ_per_mol": {"ωB97M-V": -43.7, "PBE0-D3(BJ)": -49.9, "r²SCAN-D4": -51.6, "LC-ωPBE-D3(BJ)": -50.7, "ωB97M-V in C-PCM": -40.8}, "energy_without_thermal_terms_by_ωB97M-V_kJ_per_mol": -125.5, "centre": "Si2", "centre's_charge": 1.76, "centre's_neighbours": [{"atoms": "Si2–N5", "group": "NH(Si), which leaves", "length_ang": 1.724, "bond_order": 0.78, "charge": -1.18, "hydrogen_bonds_accepted": 0}, {"atoms": "Si2–N1", "group": "NH₃", "length_ang": 2.006, "bond_order": 0.42, "charge": -0.77, "hydrogen_bonds_accepted": 0, "angle_from_the_leaving_atom": 90}, {"atoms": "Si2–N3", "group": "NH₂", "length_ang": 1.744, "bond_order": 0.75, "charge": -1.01, "hydrogen_bonds_accepted": 1, "angle_from_the_leaving_atom": 125}, {"atoms": "Si2–O4", "group": "OH", "length_ang": 1.689, "bond_order": 0.67, "charge": -0.87, "hydrogen_bonds_accepted": 1, "angle_from_the_leaving_atom": 119}, {"atoms": "Si2–O7", "group": "O(P)", "length_ang": 1.796, "bond_order": 0.49, "charge": -0.98, "hydrogen_bonds_accepted": 0, "angle_from_the_leaving_atom": 90}]}, {"point": "saddle 3", "what": "Between the two ends of its descents, H22 moves from O7 to N5.", "unstable_mode_per_cm": "957i", "that_mode_mostly_changes": ["N5–H22", "O7–H22"], "free_energy_at_25_C_kJ_per_mol": {"ωB97M-V": -23.3, "PBE0-D3(BJ)": -37.1, "r²SCAN-D4": -39.6, "LC-ωPBE-D3(BJ)": -36.3, "ωB97M-V in C-PCM": -13.5}, "energy_without_thermal_terms_by_ωB97M-V_kJ_per_mol": -100.3, "centre": "Si2", "centre's_charge": 1.78, "centre's_neighbours": [{"atoms": "Si2–N5", "group": "NH(Si), which leaves", "length_ang": 1.814, "bond_order": 0.6, "charge": -1.08, "hydrogen_bonds_accepted": 1}, {"atoms": "Si2–N1", "group": "NH₂", "length_ang": 1.725, "bond_order": 0.81, "charge": -1.0, "hydrogen_bonds_accepted": 1, "angle_from_the_leaving_atom": 118}, {"atoms": "Si2–N3", "group": "NH₃", "length_ang": 2.001, "bond_order": 0.42, "charge": -0.77, "hydrogen_bonds_accepted": 0, "angle_from_the_leaving_atom": 89}, {"atoms": "Si2–O4", "group": "OH", "length_ang": 1.665, "bond_order": 0.73, "charge": -0.9, "hydrogen_bonds_accepted": 0, "angle_from_the_leaving_atom": 113}, {"atoms": "Si2–O11", "group": "O(P)", "length_ang": 1.776, "bond_order": 0.53, "charge": -1.0, "hydrogen_bonds_accepted": 0, "angle_from_the_leaving_atom": 93}], "other_changing_bonds": [{"atoms": "N5–H22", "length_ang": 1.319, "bond_order": 0.39}, {"atoms": "O7–H22", "length_ang": 1.19, "bond_order": 0.44}]}, {"point": "intermediate 3", "what": "an adduct", "molecules": "Si₂H₁₂PN₃O₅ + H₂O", "free_energy_at_25_C_kJ_per_mol": {"ωB97M-V": -45.3, "PBE0-D3(BJ)": -52.0, "r²SCAN-D4": -53.5, "LC-ωPBE-D3(BJ)": -55.0, "ωB97M-V in C-PCM": -30.1}, "energy_without_thermal_terms_by_ωB97M-V_kJ_per_mol": -132.7, "centre": "Si2", "centre's_charge": 1.79, "centre's_neighbours": [{"atoms": "Si2–N5", "group": "NH₂(Si), which leaves", "length_ang": 1.951, "bond_order": 0.46, "charge": -0.94, "hydrogen_bonds_accepted": 0}, {"atoms": "Si2–N1", "group": "NH₃", "length_ang": 1.968, "bond_order": 0.45, "charge": -0.76, "hydrogen_bonds_accepted": 0, "angle_from_the_leaving_atom": 178}, {"atoms": "Si2–N3", "group": "NH₂", "length_ang": 1.728, "bond_order": 0.8, "charge": -1.01, "hydrogen_bonds_accepted": 1, "angle_from_the_leaving_atom": 92}, {"atoms": "Si2–O4", "group": "OH", "length_ang": 1.659, "bond_order": 0.73, "charge": -0.89, "hydrogen_bonds_accepted": 0, "angle_from_the_leaving_atom": 88}, {"atoms": "Si2–O9", "group": "O(P)", "length_ang": 1.669, "bond_order": 0.66, "charge": -1.0, "hydrogen_bonds_accepted": 0, "angle_from_the_leaving_atom": 91}]}, {"point": "held point 1", "what": "No lower saddle was found for this part, in which Si2–N5 breaks. In its place this is the structure relaxed with Si2–N5 held apart, from which DFT falls to the bonded side when it's let go.", "force_left_on_that_bond_eV_per_ang": 0.07, "free_energy_at_25_C_kJ_per_mol": {"ωB97M-V": -38.1, "PBE0-D3(BJ)": -42.2, "r²SCAN-D4": -45.7, "LC-ωPBE-D3(BJ)": -42.2, "ωB97M-V in C-PCM": -29.2}, "energy_without_thermal_terms_by_ωB97M-V_kJ_per_mol": -100.9, "centre": "Si2", "centre's_charge": 1.88, "centre's_neighbours": [{"atoms": "Si2–N5", "group": "NH₂(Si), which leaves", "length_ang": 3.418, "bond_order": 0, "charge": -1.03, "hydrogen_bonds_accepted": 0}, {"atoms": "Si2–N1", "group": "NH₂", "length_ang": 1.674, "bond_order": 0.9, "charge": -1.05, "hydrogen_bonds_accepted": 0, "angle_from_the_leaving_atom": 79}, {"atoms": "Si2–N3", "group": "NH₃", "length_ang": 1.842, "bond_order": 0.55, "charge": -0.79, "hydrogen_bonds_accepted": 0, "angle_from_the_leaving_atom": 172}, {"atoms": "Si2–O4", "group": "OH", "length_ang": 1.608, "bond_order": 0.84, "charge": -0.92, "hydrogen_bonds_accepted": 0, "angle_from_the_leaving_atom": 78}, {"atoms": "Si2–O11", "group": "O(P)", "length_ang": 1.638, "bond_order": 0.7, "charge": -0.98, "hydrogen_bonds_accepted": 0, "angle_from_the_leaving_atom": 72}], "other_imaginary_modes_counted_as_real_per_cm": ["26i"]}, {"point": "the products' complex", "molecules": "SiH₆PN₂O₅⁻ + SiH₆N⁺ + H₂O", "free_energy_at_25_C_kJ_per_mol": {"ωB97M-V": -55.0, "PBE0-D3(BJ)": -64.6, "r²SCAN-D4": -64.9, "LC-ωPBE-D3(BJ)": -64.8, "ωB97M-V in C-PCM": -39.6}, "energy_without_thermal_terms_by_ωB97M-V_kJ_per_mol": -140.3, "centre": "Si2", "centre's_charge": 1.82, "centre's_neighbours": [{"atoms": "Si2–N5", "group": "NH₃(Si), which leaves", "length_ang": 4.215, "bond_order": 0, "charge": -0.81, "hydrogen_bonds_accepted": 0}, {"atoms": "Si2–N1", "group": "NH₃", "length_ang": 1.933, "bond_order": 0.45, "charge": -0.77, "hydrogen_bonds_accepted": 0}, {"atoms": "Si2–N3", "group": "NH₂", "length_ang": 1.73, "bond_order": 0.77, "charge": -1.01, "hydrogen_bonds_accepted": 1}, {"atoms": "Si2–O4", "group": "OH", "length_ang": 1.663, "bond_order": 0.73, "charge": -0.91, "hydrogen_bonds_accepted": 0}, {"atoms": "Si2–O7", "group": "O(P)", "length_ang": 1.821, "bond_order": 0.5, "charge": -1.04, "hydrogen_bonds_accepted": 0}, {"atoms": "Si2–O10", "group": "O(P)", "length_ang": 1.72, "bond_order": 0.61, "charge": -1.01, "hydrogen_bonds_accepted": 0}]}], "another_path": {"mechanism": "associative: the centre takes a new group, and the bond breaks afterwards", "points": ["the reactants' complex", "saddle 1", "intermediate 1", {"point": "saddle 4", "what": "Between the two ends of its descents, Si2–O10 forms.", "unstable_mode_per_cm": "136i", "that_mode_mostly_changes": ["Si2–O10"], "free_energy_at_25_C_kJ_per_mol": {"ωB97M-V": -37.4, "PBE0-D3(BJ)": -38.3, "r²SCAN-D4": -39.9, "LC-ωPBE-D3(BJ)": -44.4, "ωB97M-V in C-PCM": -25.5}, "energy_without_thermal_terms_by_ωB97M-V_kJ_per_mol": -114.9, "centre": "Si2", "centre's_charge": 1.78, "centre's_neighbours": [{"atoms": "Si2–N5", "group": "NH(Si), which leaves", "length_ang": 1.732, "bond_order": 0.72, "charge": -1.2, "hydrogen_bonds_accepted": 0}, {"atoms": "Si2–N1", "group": "NH₃", "length_ang": 1.952, "bond_order": 0.46, "charge": -0.75, "hydrogen_bonds_accepted": 0, "angle_from_the_leaving_atom": 96}, {"atoms": "Si2–N3", "group": "NH₃", "length_ang": 1.968, "bond_order": 0.45, "charge": -0.75, "hydrogen_bonds_accepted": 0, "angle_from_the_leaving_atom": 96}, {"atoms": "Si2–O4", "group": "OH", "length_ang": 1.686, "bond_order": 0.68, "charge": -0.93, "hydrogen_bonds_accepted": 0, "angle_from_the_leaving_atom": 104}, {"atoms": "Si2–O7", "group": "O(P)", "length_ang": 1.741, "bond_order": 0.57, "charge": -1.0, "hydrogen_bonds_accepted": 0, "angle_from_the_leaving_atom": 100}, {"atoms": "Si2–O10", "group": "O(P)", "length_ang": 2.353, "bond_order": 0.19, "charge": -1.09, "hydrogen_bonds_accepted": 0, "angle_from_the_leaving_atom": 169}]}, {"point": "intermediate 4", "what": "an adduct", "molecules": "Si₂H₁₂PN₃O₅ + H₂O", "free_energy_at_25_C_kJ_per_mol": {"ωB97M-V": -51.6, "PBE0-D3(BJ)": -52.8, "r²SCAN-D4": -53.4, "LC-ωPBE-D3(BJ)": -60.3, "ωB97M-V in C-PCM": -42.9}, "energy_without_thermal_terms_by_ωB97M-V_kJ_per_mol": -131.4, "centre": "Si2", "centre's_charge": 1.76, "centre's_neighbours": [{"atoms": "Si2–N5", "group": "NH(Si), which leaves", "length_ang": 1.763, "bond_order": 0.67, "charge": -1.2, "hydrogen_bonds_accepted": 0}, {"atoms": "Si2–N1", "group": "NH₃", "length_ang": 1.959, "bond_order": 0.45, "charge": -0.75, "hydrogen_bonds_accepted": 0, "angle_from_the_leaving_atom": 92}, {"atoms": "Si2–N3", "group": "NH₃", "length_ang": 1.984, "bond_order": 0.43, "charge": -0.75, "hydrogen_bonds_accepted": 0, "angle_from_the_leaving_atom": 92}, {"atoms": "Si2–O4", "group": "OH", "length_ang": 1.705, "bond_order": 0.64, "charge": -0.94, "hydrogen_bonds_accepted": 0, "angle_from_the_leaving_atom": 98}, {"atoms": "Si2–O7", "group": "O(P)", "length_ang": 1.843, "bond_order": 0.46, "charge": -1.01, "hydrogen_bonds_accepted": 0, "angle_from_the_leaving_atom": 93}, {"atoms": "Si2–O10", "group": "O(P)", "length_ang": 1.899, "bond_order": 0.43, "charge": -1.03, "hydrogen_bonds_accepted": 0, "angle_from_the_leaving_atom": 169}]}, {"point": "saddle 5", "what": "Between the two ends of its descents, H22 moves from O12 to N5 and H23 moves from O11 to O12.", "unstable_mode_per_cm": "716i", "that_mode_mostly_changes": ["O11–H23", "O12–H23", "N5–H22", "O12–H22"], "free_energy_at_25_C_kJ_per_mol": {"ωB97M-V": -23.2, "PBE0-D3(BJ)": -36.8, "r²SCAN-D4": -43.2, "LC-ωPBE-D3(BJ)": -39.8, "ωB97M-V in C-PCM": -7.3}, "energy_without_thermal_terms_by_ωB97M-V_kJ_per_mol": -102.0, "centre": "Si2", "centre's_charge": 1.75, "centre's_neighbours": [{"atoms": "Si2–N5", "group": "NH(Si), which leaves", "length_ang": 1.851, "bond_order": 0.59, "charge": -1.1, "hydrogen_bonds_accepted": 1}, {"atoms": "Si2–N1", "group": "NH₃", "length_ang": 2.019, "bond_order": 0.42, "charge": -0.76, "hydrogen_bonds_accepted": 0, "angle_from_the_leaving_atom": 175}, {"atoms": "Si2–N3", "group": "NH₃", "length_ang": 1.946, "bond_order": 0.46, "charge": -0.76, "hydrogen_bonds_accepted": 0, "angle_from_the_leaving_atom": 91}, {"atoms": "Si2–O4", "group": "OH", "length_ang": 1.708, "bond_order": 0.62, "charge": -0.92, "hydrogen_bonds_accepted": 0, "angle_from_the_leaving_atom": 92}, {"atoms": "Si2–O7", "group": "O(P)", "length_ang": 1.807, "bond_order": 0.51, "charge": -1.03, "hydrogen_bonds_accepted": 0, "angle_from_the_leaving_atom": 98}, {"atoms": "Si2–O10", "group": "O(P)", "length_ang": 1.814, "bond_order": 0.5, "charge": -1.03, "hydrogen_bonds_accepted": 0, "angle_from_the_leaving_atom": 93}], "other_changing_bonds": [{"atoms": "N5–H22", "length_ang": 1.465, "bond_order": 0.29}, {"atoms": "O11–H23", "length_ang": 1.289, "bond_order": 0.35}, {"atoms": "O12–H22", "length_ang": 1.106, "bond_order": 0.55}, {"atoms": "O12–H23", "length_ang": 1.139, "bond_order": 0.49}]}, {"point": "intermediate 5", "what": "an adduct", "molecules": "Si₂H₁₂PN₃O₅ + H₂O", "free_energy_at_25_C_kJ_per_mol": {"ωB97M-V": -61.7, "PBE0-D3(BJ)": -65.8, "r²SCAN-D4": -67.6, "LC-ωPBE-D3(BJ)": -75.0, "ωB97M-V in C-PCM": -40.3}, "energy_without_thermal_terms_by_ωB97M-V_kJ_per_mol": -155.4, "centre": "Si2", "centre's_charge": 1.76, "centre's_neighbours": [{"atoms": "Si2–N5", "group": "NH₂(Si), which leaves", "length_ang": 1.963, "bond_order": 0.46, "charge": -0.93, "hydrogen_bonds_accepted": 0}, {"atoms": "Si2–N1", "group": "NH₃", "length_ang": 1.972, "bond_order": 0.45, "charge": -0.76, "hydrogen_bonds_accepted": 0, "angle_from_the_leaving_atom": 175}, {"atoms": "Si2–N3", "group": "NH₃", "length_ang": 1.929, "bond_order": 0.48, "charge": -0.76, "hydrogen_bonds_accepted": 0, "angle_from_the_leaving_atom": 89}, {"atoms": "Si2–O4", "group": "OH", "length_ang": 1.702, "bond_order": 0.63, "charge": -0.92, "hydrogen_bonds_accepted": 0, "angle_from_the_leaving_atom": 90}, {"atoms": "Si2–O7", "group": "O(P)", "length_ang": 1.773, "bond_order": 0.54, "charge": -1.03, "hydrogen_bonds_accepted": 0, "angle_from_the_leaving_atom": 94}, {"atoms": "Si2–O10", "group": "O(P)", "length_ang": 1.782, "bond_order": 0.53, "charge": -1.04, "hydrogen_bonds_accepted": 0, "angle_from_the_leaving_atom": 90}]}, {"point": "saddle 6", "what": "Between the two ends of its descents, Si2–N5 breaks.", "unstable_mode_per_cm": "39i", "that_mode_mostly_changes": ["Si2–N5"], "free_energy_at_25_C_kJ_per_mol": {"ωB97M-V": -39.5, "PBE0-D3(BJ)": -44.8, "r²SCAN-D4": -48.7, "LC-ωPBE-D3(BJ)": -47.0, "ωB97M-V in C-PCM": -28.7}, "energy_without_thermal_terms_by_ωB97M-V_kJ_per_mol": -121.2, "centre": "Si2", "centre's_charge": 1.84, "centre's_neighbours": [{"atoms": "Si2–N5", "group": "NH₂(Si), which leaves", "length_ang": 3.159, "bond_order": 0.04, "charge": -1.03, "hydrogen_bonds_accepted": 0}, {"atoms": "Si2–N1", "group": "NH₃", "length_ang": 1.895, "bond_order": 0.49, "charge": -0.77, "hydrogen_bonds_accepted": 0, "angle_from_the_leaving_atom": 76}, {"atoms": "Si2–N3", "group": "NH₃", "length_ang": 1.846, "bond_order": 0.55, "charge": -0.79, "hydrogen_bonds_accepted": 0, "angle_from_the_leaving_atom": 171}, {"atoms": "Si2–O4", "group": "OH", "length_ang": 1.653, "bond_order": 0.75, "charge": -0.89, "hydrogen_bonds_accepted": 0, "angle_from_the_leaving_atom": 78}, {"atoms": "Si2–O7", "group": "O(P)", "length_ang": 1.716, "bond_order": 0.63, "charge": -1.01, "hydrogen_bonds_accepted": 0, "angle_from_the_leaving_atom": 71}, {"atoms": "Si2–O10", "group": "O(P)", "length_ang": 1.764, "bond_order": 0.57, "charge": -1.02, "hydrogen_bonds_accepted": 0, "angle_from_the_leaving_atom": 91}]}, "the products' complex"]}, "net_reaction": {"about": "That bond's reaction with the neutral reagent, between separate molecules in the continuum with no explicit water, each at 1 mol/L but for water, which is pure. The form of N[Si](N)(O)OP(=O)(O)O that is used has NH₃(Si) and O(P) in place of the named form's NH₂(Si) and OH(P), since none was found that is clearly lower by ωB97M-V. Against eight measured equilibria, ωB97M-V's net reactions are 28 kJ/mol (109%) too favourable for the four in which HF replaces a borate's OH, and 6 (47%) off on average for the rest.", "smiles": "N[Si](N)(O)N[SiH3] + O=P(O)(O)O >> N[SiH3] + N[Si](N)(O)OP(=O)(O)O", "free_energy_at_25_C_kJ_per_mol": {"ωB97M-V": -62.8, "PBE0-D3(BJ)": -65.2, "r²SCAN-D4": -69.1, "LC-ωPBE-D3(BJ)": -65.9, "CCSD(T)": -62.4, "ωB97M-V in C-PCM": -55.9}, "energy_without_thermal_terms_by_ωB97M-V_kJ_per_mol": -71.7}, "other_saddles_or_held_points": {"about": "These are the structures' own B3LYP-D4 energies, with no thermal terms, above the reactants' complex. None is on the paths above.", "list": [{"between": ["intermediate 1", "an adduct"], "is_a_saddle": true, "energy_kJ_per_mol": 7.5, "changing_bonds_ang": ["N–H 1.27", "O–H 1.42", "O–H 1.07", "O–H 1.25"]}, {"between": ["intermediate 3", "an adduct"], "is_a_saddle": true, "energy_kJ_per_mol": 8.6, "changing_bonds_ang": ["N–H 1.31", "O–H 1.37", "O–H 1.21", "O–H 1.09"]}, {"between": ["intermediate 1", "an adduct"], "is_a_saddle": true, "energy_kJ_per_mol": 9.7, "changing_bonds_ang": ["O–H 1.37", "O–H 1.13", "O–H 1.09", "O–H 1.30"]}, {"between": ["the reactants' complex", "intermediate 2"], "is_a_saddle": true, "energy_kJ_per_mol": 28.8, "changing_bonds_ang": ["Si–O 2.80"]}]}, "starts_in_the_search": 10464, "doubts": ["Some of these results are doubtful; see the notes after them."], "series": ["Si–NHSiH₃, with NH₂ or OH on the centre, in which what changes is the number of OH groups on the centre", "Si(NH₂)₂(OH)–NHSiH₃ with each etchant"], "structures_ang": {"the separate cluster": ["N -0.468 0.579 2.081", "Si -0.015 0.574 0.437", "N 1.290 1.677 0.331", "O -1.118 1.071 -0.710", "N 0.180 -1.072 -0.034", "Si -0.251 -1.839 -1.521", "H -0.494 1.441 2.620", "H -1.112 -0.114 2.453", "H 1.650 1.953 -0.581", "H 2.042 1.643 1.017", "H -1.260 2.024 -0.802", "H 0.674 -1.667 0.631", "H -1.722 -1.955 -1.709", "H 0.326 -3.207 -1.509", "H 0.279 -1.109 -2.703"], "the reactants' complex": ["N -1.364 -0.287 0.759", "Si -0.685 0.920 -0.447", "N -0.598 -0.013 -1.881", "O 0.742 1.376 0.148", "N -1.710 2.271 -0.497", "Si -1.726 3.683 0.522", "O 0.568 -2.038 1.523", "P 2.027 -1.787 1.248", "O 2.945 -2.336 2.447", "O 2.510 -2.694 0.029", "O 2.439 -0.352 1.051", "O 0.847 -2.468 -1.987", "H -2.169 -0.814 0.395", "H -1.692 0.177 1.616", "H -0.130 0.443 -2.668", "H -1.477 -0.408 -2.224", "H 1.414 0.701 0.493", "H -2.402 2.269 -1.249", "H -0.855 4.770 0.006", "H -1.244 3.298 1.870", "H -3.116 4.195 0.601", "H -0.632 -0.999 1.058", "H 2.746 -3.250 2.711", "H 1.897 -2.625 -0.770", "H 1.290 -2.435 -2.849", "H 0.375 -1.599 -1.905"], "saddle 1": ["N -0.016 1.018 -1.287", "Si -0.164 1.336 0.387", "N -0.383 3.171 0.627", "O 1.227 1.170 1.177", "N -1.617 0.734 1.005", "Si -2.637 -0.612 0.567", "O 0.324 -3.950 -0.978", "P 0.852 -2.467 -0.614", "O 2.352 -2.596 -0.560", "O 0.159 -1.904 0.585", "O 0.414 -1.641 -1.920", "O 3.250 -0.435 0.750", "H 0.823 1.381 -1.745", "H -0.829 1.223 -1.872", "H -1.212 3.538 0.142", "H 0.426 3.702 0.279", "H 0.226 -0.681 -1.697", "H -1.970 1.247 1.819", "H -4.041 -0.119 0.612", "H -2.331 -1.043 -0.811", "H -2.555 -1.751 1.510", "H 1.956 0.503 0.980", "H -0.645 -4.017 -1.008", "H 3.899 0.013 0.187", "H -0.489 3.432 1.618", "H 2.982 -1.253 0.246"], "intermediate 1": ["N -1.360 -0.710 -1.038", "Si 0.349 -0.132 -0.274", "N 1.959 0.484 0.646", "O 0.232 -1.284 0.934", "N 1.212 -0.379 -1.735", "Si 0.797 -1.019 -3.297", "O -0.330 1.365 0.032", "P -1.540 1.909 0.947", "O -1.935 3.255 0.436", "O -0.858 2.131 2.381", "O -2.574 0.817 1.028", "O -0.068 -0.174 3.492", "H -1.625 -0.204 -1.890", "H -2.075 -0.442 -0.335", "H 2.368 1.315 0.206", "H 2.700 -0.224 0.698", "H -1.468 -1.711 -1.234", "H 2.201 -0.129 -1.695", "H 0.287 -2.411 -3.203", "H -0.263 -0.212 -3.955", "H 2.026 -0.994 -4.123", "H -0.778 -0.617 3.982", "H -0.447 -1.971 0.869", "H 0.043 -0.699 2.669", "H 1.746 0.750 1.613", "H -0.599 1.284 2.846"], "saddle 2": ["N 1.645 -0.622 2.107", "Si 0.412 -0.012 0.660", "N -0.553 -1.487 0.898", "O 1.738 -0.185 -0.338", "N 0.087 1.441 1.529", "Si -0.925 2.746 1.011", "O -0.702 0.526 -0.639", "P -0.934 0.435 -2.172", "O -1.271 -1.000 -2.594", "O -1.897 1.460 -2.661", "O 0.572 0.748 -2.709", "O -0.410 -2.842 -1.279", "H 1.204 -0.689 3.030", "H 2.443 0.014 2.206", "H -1.558 -1.304 0.855", "H -0.404 -2.354 -0.307", "H 2.043 -1.544 1.901", "H 0.525 1.579 2.437", "H -0.470 3.394 -0.244", "H -0.857 3.769 2.092", "H -2.352 2.372 0.844", "H 0.512 -3.038 -1.516", "H 0.716 0.523 -3.643", "H 1.601 0.106 -1.259", "H -0.382 -2.034 1.743", "H -0.784 -2.001 -1.952"], "intermediate 2": ["N 1.545 -0.598 2.062", "Si 0.283 -0.011 0.617", "N -0.650 -1.459 0.889", "O 1.540 -0.149 -0.503", "N 0.040 1.490 1.429", "Si -0.903 2.831 0.873", "O -0.831 0.506 -0.693", "P -0.948 0.492 -2.236", "O -1.472 -0.933 -2.677", "O -1.828 1.536 -2.805", "O 0.541 0.628 -2.779", "O -0.332 -2.939 -1.447", "H 2.356 0.022 2.157", "H 1.919 -1.540 1.902", "H -1.647 -1.378 0.692", "H -0.341 -2.515 -0.540", "H 1.093 -0.622 2.983", "H 0.493 1.640 2.328", "H -0.427 3.393 -0.415", "H -0.762 3.891 1.908", "H -2.350 2.530 0.733", "H 0.605 -3.033 -1.678", "H 1.177 0.336 -2.065", "H 2.431 -0.406 -0.230", "H -0.528 -1.982 1.755", "H -1.002 -1.729 -2.259"], "saddle 3": ["N -1.754 0.765 -0.487", "Si -0.376 -0.207 -0.852", "N -1.581 -1.804 -0.891", "O 0.138 -0.737 -2.344", "N 0.534 -0.962 0.525", "Si 1.819 -2.141 0.165", "O 1.750 1.057 1.343", "P 1.509 2.034 0.160", "O 2.719 2.666 -0.427", "O 0.550 3.190 0.694", "O 0.702 1.204 -0.898", "O -1.486 2.083 2.030", "H -1.713 1.741 -0.774", "H -2.699 0.407 -0.607", "H -2.270 -1.726 -1.647", "H -1.073 -2.677 -1.064", "H 0.809 -0.172 -2.754", "H -0.096 -1.331 1.247", "H 2.412 -2.556 1.455", "H 1.268 -3.320 -0.543", "H 2.816 -1.450 -0.678", "H 1.174 0.049 1.080", "H -2.113 -1.943 -0.025", "H -0.209 2.846 1.253", "H -1.154 1.528 2.753", "H -1.674 1.456 1.287"], "intermediate 3": ["N -1.182 2.084 -0.325", "Si 0.186 0.789 0.245", "N -0.789 0.371 1.609", "O 1.376 1.945 0.238", "N 1.551 -0.512 0.747", "Si 3.157 -0.383 -0.072", "O -1.922 -1.599 -1.762", "P -0.325 -1.479 -1.763", "O -0.061 0.008 -1.208", "O 0.267 -2.449 -0.772", "O 0.127 -1.532 -3.185", "O -2.794 -1.480 0.747", "H -1.326 2.866 0.323", "H -0.953 2.495 -1.236", "H -2.117 -0.840 1.090", "H -1.455 1.052 1.973", "H -2.095 1.629 -0.444", "H 1.693 -0.518 1.764", "H 2.929 -0.017 -1.481", "H 3.963 0.617 0.652", "H 3.790 -1.717 0.019", "H -2.316 -1.590 -0.840", "H 1.138 -1.434 0.492", "H 1.180 2.852 -0.037", "H -0.376 -0.137 2.389", "H -3.644 -1.021 0.838"], "held point 1": ["N -1.848 1.459 1.056", "Si -0.773 0.185 1.212", "N -0.214 0.244 2.966", "O -1.449 -1.258 0.996", "N -1.342 0.134 -2.157", "Si -0.100 1.219 -2.656", "O 2.373 -0.587 2.061", "P 2.116 -0.383 0.602", "O 2.172 -1.554 -0.330", "O 3.102 0.778 0.100", "O 0.669 0.321 0.448", "O -0.123 -2.959 -0.511", "H -2.453 1.509 0.239", "H -1.625 2.386 1.414", "H -0.168 1.198 3.349", "H -0.809 -0.300 3.604", "H -0.989 -1.935 0.410", "H -2.320 0.404 -2.260", "H -0.151 2.453 -1.833", "H 1.208 0.544 -2.488", "H -0.196 1.658 -4.081", "H 0.754 -0.143 3.009", "H -1.231 -0.862 -2.340", "H 3.073 0.926 -0.861", "H 0.760 -2.501 -0.520", "H -0.434 -2.935 -1.429"], "the products' complex": ["N -0.956 -0.656 1.990", "Si -0.401 -1.657 0.433", "N 1.256 -1.607 0.926", "O -1.400 -2.894 0.918", "N 0.757 2.009 -1.295", "Si -0.789 2.694 -0.617", "O -0.044 -2.324 -1.224", "P -0.742 -1.106 -1.987", "O 0.242 -0.243 -2.737", "O -1.072 -0.408 -0.541", "O -1.985 -1.496 -2.720", "O 2.382 0.967 0.698", "H -1.966 -0.485 1.977", "H -0.754 -1.137 2.874", "H 1.979 0.058 0.776", "H 1.899 -2.189 0.392", "H -0.506 0.264 2.041", "H 1.415 1.697 -0.531", "H -0.931 2.188 0.757", "H -0.602 4.160 -0.627", "H -1.885 2.290 -1.514", "H 0.589 1.148 -1.895", "H 1.267 2.685 -1.878", "H -1.453 -3.636 0.298", "H 1.465 -1.702 1.921", "H 2.237 1.380 1.564"], "saddle 4": ["N -0.486 -1.524 -0.016", "Si 0.838 -0.097 0.124", "N 1.960 1.453 0.584", "O 1.670 -1.000 1.279", "N 1.660 -0.468 -1.354", "Si 1.328 0.126 -2.934", "O -0.369 1.010 -0.468", "P -1.177 1.553 0.809", "O -1.173 3.041 0.874", "O -0.480 0.731 1.889", "O -2.689 1.079 0.637", "O -3.069 -1.409 1.542", "H -1.011 -1.457 -0.893", "H -1.189 -1.555 0.735", "H 1.766 1.832 1.516", "H 1.858 2.225 -0.081", "H -0.014 -2.432 -0.020", "H 2.452 -1.105 -1.277", "H -0.045 -0.214 -3.396", "H 1.456 1.605 -3.036", "H 2.302 -0.491 -3.869", "H -3.794 -1.921 1.150", "H -2.867 0.145 0.941", "H 1.366 -0.886 2.190", "H 2.946 1.178 0.577", "H -3.239 -1.419 2.498"], "intermediate 4": ["N -0.501 -1.531 -0.017", "Si 0.771 -0.062 0.233", "N 1.947 1.499 0.574", "O 1.718 -1.015 1.283", "N 1.616 -0.443 -1.267", "Si 1.304 0.116 -2.855", "O -0.427 1.061 -0.603", "P -1.157 1.543 0.711", "O -1.113 3.005 0.964", "O -0.320 0.596 1.640", "O -2.669 1.077 0.708", "O -3.102 -1.402 1.520", "H -1.000 -1.444 -0.907", "H -1.222 -1.626 0.710", "H 1.848 1.896 1.513", "H 1.796 2.262 -0.091", "H 0.014 -2.414 -0.054", "H 2.417 -1.064 -1.168", "H -0.054 -0.241 -3.352", "H 1.427 1.593 -3.010", "H 2.297 -0.512 -3.768", "H -3.850 -1.861 1.106", "H -2.847 0.125 0.972", "H 1.472 -0.946 2.215", "H 2.922 1.209 0.473", "H -3.286 -1.422 2.473"], "saddle 5": ["N -0.798 -0.559 2.417", "Si -0.309 -0.174 0.497", "N -2.205 0.217 0.301", "O -0.512 -1.842 0.188", "N -0.026 0.193 -1.295", "Si -0.408 -1.025 -2.499", "O 1.424 -0.236 1.004", "P 1.512 1.308 1.414", "O 1.781 1.565 2.858", "O -0.013 1.547 0.988", "O 2.478 2.037 0.468", "O 2.364 1.015 -1.723", "H -1.604 -1.186 2.502", "H -0.020 -1.033 2.884", "H -2.641 0.613 1.139", "H -2.739 -0.626 0.064", "H -1.002 0.277 2.973", "H -0.418 1.102 -1.560", "H 0.590 -2.117 -2.475", "H -0.316 -0.352 -3.824", "H -1.777 -1.587 -2.387", "H 1.360 0.577 -1.570", "H 2.501 1.529 -0.716", "H 0.162 -2.417 0.573", "H -2.385 0.892 -0.450", "H 3.000 0.282 -1.773"], "intermediate 5": ["N -0.814 -0.576 2.463", "Si -0.337 -0.167 0.594", "N -2.215 0.170 0.304", "O -0.515 -1.813 0.201", "N -0.022 0.250 -1.299", "Si -0.456 -1.007 -2.522", "O 1.390 -0.187 0.993", "P 1.464 1.374 1.417", "O 1.698 1.557 2.885", "O -0.097 1.545 1.024", "O 2.366 2.153 0.495", "O 2.755 0.965 -1.870", "H -1.601 -1.226 2.543", "H -0.022 -1.033 2.926", "H -2.663 0.589 1.126", "H -2.737 -0.688 0.093", "H -1.039 0.250 3.025", "H -0.450 1.152 -1.542", "H 0.508 -2.115 -2.420", "H -0.322 -0.348 -3.843", "H -1.856 -1.422 -2.318", "H 0.995 0.435 -1.429", "H 2.724 1.432 -0.992", "H 0.272 -2.354 0.353", "H -2.410 0.825 -0.461", "H 3.385 0.239 -1.747"], "saddle 6": ["N -1.216 1.221 -1.079", "Si -0.079 0.548 0.279", "N 0.560 2.191 0.827", "O -1.424 0.261 1.197", "N -1.274 -2.030 -1.100", "Si -2.446 -2.729 -0.043", "O 0.990 0.029 -0.958", "P 1.933 -0.902 0.004", "O 3.326 -0.349 0.087", "O 1.012 -0.438 1.252", "O 1.779 -2.352 -0.314", "O 3.298 2.342 0.187", "H -1.967 1.833 -0.737", "H -1.670 0.409 -1.516", "H 1.579 2.319 0.590", "H 0.492 2.278 1.849", "H -0.720 1.720 -1.825", "H -0.306 -2.347 -1.004", "H -2.870 -4.116 -0.397", "H -3.670 -1.889 -0.050", "H -1.863 -2.773 1.319", "H 3.423 1.356 0.165", "H -1.506 -1.953 -2.091", "H -1.276 -0.283 1.985", "H 0.060 3.000 0.440", "H 3.834 2.653 0.933"]}, "notes_on_the_results": {"doubts": ["For saddle 1: the surface is so flat that the vibrations don't confirm it as a saddle."]}, "run_times": ["search by a learned potential (OrbMol-v2) plus a model of solvation (26 atoms): 850 s on 32 vCPUs (AMD EPYC).", "convergence of saddles, with the descents to their ends, by B3LYP-D4 in C-PCM water, in PySCF, 12 runs (26 atoms): 425 to 819 s each on 8 vCPUs (AMD EPYC, Intel Xeon).", "relaxation of the lowest candidates by B3LYP-D4 in C-PCM water, in PySCF, 9 runs (16 to 26 atoms): 83 to 593 s each on 8 vCPUs (AMD EPYC, Intel Xeon).", "vibrations by B3LYP-D4 in C-PCM water, in PySCF, 16 runs (15 to 26 atoms): 123 to 1,265 s each on 16 vCPUs (AMD EPYC, Intel Xeon).", "def2-TZVPD single points in PySCF, in four functionals in SMD water, and in ωB97M-V also in C-PCM and a vacuum, 24 runs (7 to 26 atoms): 45 to 1,315 s each on 4 vCPUs (AMD EPYC, Intel Xeon).", "search by a learned potential (OrbMol-v2) plus a model of solvation, 3 runs (11 to 16 atoms): 66 to 210 s each on 16 vCPUs (AMD EPYC).", "relaxation of the lowest candidates by B3LYP-D4 in C-PCM water, in PySCF, 4 runs (7 to 15 atoms): 19 to 186 s each on 4 vCPUs (AMD EPYC).", "vibrations by B3LYP-D4 in C-PCM water, in PySCF, 3 runs (7 to 11 atoms): 32 to 162 s each on 4 vCPUs (AMD EPYC).", "search by a learned potential (OrbMol-v2) plus a model of solvation, 2 runs (7 to 8 atoms): 22 to 161 s each on 4 vCPUs (AMD EPYC)."]}